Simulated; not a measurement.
{"formula": "TaMnRu2", "space_group": "P4/mmm", "property": "Bader charges", "method": {"name": "r²SCAN, with Bader's analysis of the density", "program": "our DFT code", "known_error": "In our tests on over 100 crystals, our DFT code's and VASP's mean charges of an element differed by 0.01 e in the median, and by about 0.3 e at most, in perchlorates, where our DFT code's match a calculation with all the electrons."}, "notes": ["A Bader charge is not an oxidation state: in a salt it's usually smaller, and in an alloy it also counts how the atoms share the space.", "Our own script averages the atoms' charges, and gives any maximum of the density on a bond between two like atoms of a non-metal or metalloid to those atoms.", "Electrons between the atoms, as in an electride, count as an atom's unless the density has a maximum there.", "The values leave out spin–orbit coupling.", "The remaining notes are on the crystal's structure and ground state.", "r²SCAN can give a metal moments that are too large, or that the real one lacks, and can choose the wrong order."], "structure": {"cell": {"a": 4.308, "c": 3.163}, "sites": [["Ta", "1a", 0, 0, 0], ["Mn", "1c", 0.5, 0.5, 0], ["Ru", "2e", 0, 0.5, 0.5]], "relaxed_in": "r²SCAN", "starting_structure": "a calculated one from the Open Quantum Materials Database"}, "values": {"mean_charges_e": {"Ta": 1.32, "Mn": 0.68, "Ru": -1.0}, "mean_basin_volumes_Å3": {"Ta": 12.8, "Mn": 10.7, "Ru": 17.6}}, "ground_state": {"method": "r²SCAN", "program": "our DFT code", "energy_above_hull_meV_per_atom": 0, "magnetic_order": "ferromagnetic"}, "run_times": {"this_property": ["Our DFT code, r²SCAN single point with Bader charges (4 atoms, 3,584 k-points, spin-polarised): 70 s on 4 vCPUs (AMD EPYC)."]}}